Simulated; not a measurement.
{"formula": "Rb2AuI5", "space_group": "I4mm", "property": "effective masses", "method": {"name": "r²SCAN+rVV10 without spin–orbit coupling or phonons, as the bare bands' conductivity masses, averaged over each edge's carriers at 300 K", "program": "The DFT code and BoltzTraP2 26.3.1", "known_error": "We have no test on the edges of a gap that may lie between d levels, whose masses depend strongly on the functional."}, "notes": ["A carrier's mass is the harmonic mean over directions.", "The distance to the next band is the least at one k-point, among the states within 0.1 eV of the edge.", "Spin–orbit coupling on its heavy atoms can change the masses markedly.", "Coordinates of k are in the reciprocal axes of the conventional cell.", "The remaining notes are on the crystal's structure and ground state.", "With spin–orbit coupling a gap in r²SCAN+rVV10 is usually too narrow, so it needn't be nearer the real one than the gap without."], "caution": "The crystal's structure or ground state is in some doubt; see the notes after the results.", "values": {"electron_mass_mₑ": 0.26, "electron_masses_by_direction_mₑ": {"in the ab plane": 0.17, "along c": 9.6}, "electron_density_of_states_mass_mₑ": 0.63, "effective_density_of_conduction_states_at_300_K_per_cm3": 1.3e+19, "conduction_bottom_at": "zone-boundary point k = (0, 0, 1)", "distance_to_the_next_conduction_band_eV": 2.55, "hole_mass_mₑ": 0.26, "hole_masses_by_direction_mₑ": {"in the ab plane": 0.18, "along c": 2.4}, "hole_density_of_states_mass_mₑ": 1.5, "effective_density_of_valence_states_at_300_K_per_cm3": 4.4e+19, "valence_top_at": "zone-boundary point k = (0.5, 0.5, 0)", "distance_to_the_next_valence_band_eV": 0.19}, "structure": {"cell": {"a": 8.594, "c": 9.075}, "sites": [["Rb", "4b", 0, 0.5, 0], ["Au", "2a", 0, 0, 0.233], ["I", "2a", 0, 0, 0.8519], ["I", "8c", 0.2208, 0.2208, 0.2523]], "relaxed_in": "r²SCAN+rVV10", "starting_structure": "a calculated one from the Alexandria database"}, "ground_state": {"method": "r²SCAN+rVV10", "program": "dft", "energy_above_hull_meV_per_atom": 25, "magnetic_order": "none"}, "notes_on_the_results": {"notes": ["The remaining notes are on the crystal's structure and ground state.", "The crystal's relaxation moved far from the starting structure.", "In our tests on compounds of Rh, Ir, Pd, Pt or Au with oxygen or a halogen, so narrow a gap in r²SCAN+rVV10 was typically 45 to 65% narrower than HSE06's, which may itself be too wide."]}, "run_times": {"this_property": ["r²SCAN+rVV10 single point with band energies (8 atoms, 4×4×4 k-mesh, bands at 27 k-points): 29 s on 4 vCPUs (Intel Xeon).", "r²SCAN+rVV10 single point with band energies, 5 runs (8 atoms, 4×4×4 k-mesh): from 17 s (bands at 244 k-points) to 32 s (bands at 320 k-points) on 16 vCPUs, summing to 1.9 min.", "BoltzTraP2, band interpolation and Boltzmann transport (8 atoms, 3 bands, 622 irreducible k-points): 10 s on 4 vCPUs (AMD EPYC).", "Together these used 33 vCPU-minutes."]}}